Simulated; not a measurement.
{"molecule": "ZnMe(hmds)", "what": "The cross section and rate for the ionisation of (bis(trimethylsilyl)amido)(methyl)zinc by electrons, with its polarisability, in the gas", "formula": "C7H21NSi2Zn", "ligands": {"Me": "methyl", "hmds": "bis(trimethylsilyl)amido"}, "about": "Each species is calculated as one molecule in vacuum, in its lowest form found. Molecules are chosen to fill series, and some have never been made.", "series": ["The ions of Zn(hmds)X, in the gas", "The ions of ZnMeX, in the gas"], "method": {"structure": "The lowest form found of the neutral, a singlet, from starts that the learned potential OrbMol-v2 proposed. It was relaxed in ωB97X-D3(BJ), in PySCF.", "cross_section": "The binary-encounter-Bethe (BEB) model of Kim and Rudd (Phys. Rev. A 50, 3954), a formula with no fitted constant, on the binding and kinetic energies of Hartree–Fock orbitals from PySCF 2.15.1. Those are in def2-TZVP. The level with the largest share (98%) of the orbital that ωB97X-D3(BJ)'s ion lacks is moved to ωB97M-V's vertical ionisation energy, as is any that lies above that, and the others keep Hartree–Fock's energies, which are often too deep. The rates depend strongly on those levels, so they're rougher than the peak. It's the total over all the ions that a collision gives, but leaves out excitation followed by autoionisation. Orbitals of like energies are listed together. Atoms beyond Ne have that basis uncontracted, and SBKJC core potentials, after Huo and Kim (Chem. Phys. Lett. 319, 576). Ionisation from those cores is left out.", "on_G₀W₀'s_levels": "The same sum, on ωB97X-D3(BJ)'s orbitals in that basis, with their binding energies from PySCF's G₀W₀ (density-fitted, by analytic continuation), and with no level moved. Each estimates a band of the photoelectron spectrum, without spin–orbit coupling, though beyond about 20 eV a real band often breaks up into satellites. Levels that DFT puts deeper than 40 eV only keep DFT's energies, and are marked so. A level's make-up is Löwdin's, in the free atoms' orbitals.", "dipole_and_polarisability": "ωB97M-V without its VV10 term, in PySCF, with all electrons in x2c-TZVPPall and diffuse functions. The polarisability is the electronic part alone, from the dipole in small static fields."}, "checks_against_measurements": ["On 13 measured peak cross sections of main-group molecules (etchants, CO2 and halides of Si, Ga, Ge and Sn), BEB on Hartree–Fock's levels is off by a mean of 1.54 Å² (20.6%), and it misses the limits that were set beforehand (20% in values, 50% in their differences, and 85% of those with the right sign). Its mean signed error is -9.8%, and its largest is 3.71 Å². Its differences between related molecules are 38% off, and 10 of the 11 that are clearly not zero have the right sign. On those 13, BEB on G₀W₀'s levels is off by 22.7%, and misses the limits too. On 7 more (alcohols, oxides of nitrogen and C2H2), which are too few to judge, the two are off by 12.5% and 20.6%, or 16.1% and 19.5% with a rough value for SiMe4.", "The rates, and the cross sections away from the peak, aren't checked.", "On 240 measured photoelectron bands up to 20 eV, of 50 small closed-shell molecules with no metal (matched in order), G₀W₀ is off by a mean of 0.24 eV (1.6%) and at most 1.0 eV, which passes the limit of 3% that was set beforehand. On 58 measured first bands of closed shells, many with heavy atoms, G₀W₀ is off by a mean of 0.15 eV (1.3%) and at most 0.5 eV, which passes the limit of 3% that was set beforehand. Radicals' aren't checked.", "On 16 measured polarisabilities (of hydrides, halides, three metallocenes and OsO4), ωB97M-V is off by a mean of 0.31 Å³ (3.6%), which passes the limit of 6% that was set beforehand, as do its trends. It had no case like this one, so this counts as unchecked."], "vertical_ionisation_energy_eV": {"ωB97M-V": 8.4, "PBE0-D3(BJ)": 8.1, "r²SCAN-D4": 7.95, "B2GP-PLYP-D3(BJ)": 8.44}, "Hartree–Fock_orbitals_[binding_eV,kinetic_eV,electrons]": [[9.7, 40.6, 2, "moved to the ionisation energy"], [10.5, 34.2, 2], [11.4, 28.8, 2], [11.4, 31.6, 4], [12.3, 30.4, 2], [12.7, 36.2, 2], [13.1, 37.7, 2], [14.3, 27.2, 12], [14.7, 25.4, 4], [15.1, 24.7, 6], [15.4, 24.4, 6], [16.2, 26.8, 2], [17.8, 32.8, 2], [21.0, 258.7, 2], [21.5, 297.0, 8], [24.8, 41.7, 2], [24.9, 33.0, 8], [25.8, 35.3, 2], [26.1, 28.7, 2], [29.3, 46.8, 2], [106.0, 151.2, 6], [158.3, 79.2, 2], [304.6, 435.9, 14], [421.5, 601.9, 2]], "BEB_cross_section_Å²": {"10 eV": 0.278, "12 eV": 0.953, "15 eV": 3.39, "20 eV": 10.6, "30 eV": 20.7, "50 eV": 29.1, "70 eV": 30.8, "100 eV": 30.0, "200 eV": 23.8, "500 eV": 14.1, "1000 eV": 8.64}, "its_peak": {"eV": 74, "Å²": 30.9}, "BEB_rate_coefficient_for_Maxwellian_electrons_m³_per_s": {"kT = 2 eV": {"value": 6.6e-16, "with_the_methods'_highest_and_lowest_ionisation_energies": [6.5e-16, 7.6e-16]}, "kT = 3 eV": {"value": 5.4e-15, "with_the_methods'_highest_and_lowest_ionisation_energies": [5.4e-15, 5.8e-15]}, "kT = 5 eV": {"value": 3.7e-14, "with_the_methods'_highest_and_lowest_ionisation_energies": [3.7e-14, 3.9e-14]}, "kT = 10 eV": {"value": 2.1e-13, "with_the_methods'_highest_and_lowest_ionisation_energies": [2.1e-13, 2.1e-13]}}, "on_G₀W₀'s_levels": {"G₀W₀_levels_[binding_eV,kinetic_eV,electrons,make-up]": [[8.8, 44.5, 2, "60% N 2p, 28% C 2p"], [9.8, 36.9, 2, "57% C 2p, 28% N 2p"], [10.7, 31.7, 6, "66% C 2p"], [11.3, 32.7, 2, "46% C 2p, 21% N 2p"], [11.6, 40.9, 2, "36% C 2p, 35% N 2p"], [12.1, 47.1, 2, "31% C 2p, 31% N 2p"], [13.4, 27.2, 6, "58% C 2p, 39% H 1s"], [13.5, 32.9, 4, "57% C 2p, 38% H 1s"], [13.6, 37.1, 2, "56% C 2p, 38% H 1s"], [13.8, 26.6, 4, "58% C 2p, 34% H 1s"], [14.0, 30.6, 2, "58% C 2p, 32% H 1s"], [14.2, 24.8, 6, "58% C 2p, 33% H 1s"], [14.5, 24.8, 2, "57% C 2p, 30% H 1s"], [14.5, 35.0, 2, "51% C 2p, 28% H 1s"], [14.9, 39.3, 2, "53% C 2p"], [15.9, 127.6, 2, "36% Zn 3d, 26% C 2p"], [16.6, 229.9, 2, "75% Zn 3d"], [16.7, 296.9, 6, "98% Zn 3d"], [17.0, 181.0, 2, "58% Zn 3d"], [21.9, 34.4, 10, "52% C 2s, 38% H 1s"], [22.4, 36.1, 2, "45% C 2s, 31% H 1s"], [22.8, 28.7, 2, "48% C 2s, 32% H 1s"], [24.5, 44.4, 2, "55% N 2s"], [90.4, 150.5, 6, "100% Zn 3p", "DFT's"], [137.6, 78.8, 2, "99% Zn 3s", "DFT's"], [278.7, 435.5, 14, "99% C 1s", "DFT's"], [390.6, 601.4, 2, "100% N 1s", "DFT's"]], "BEB_cross_section_Å²": {"10 eV": 0.206, "12 eV": 1.32, "15 eV": 4.86, "20 eV": 12.8, "30 eV": 23.9, "50 eV": 32.5, "70 eV": 34.2, "100 eV": 33.1, "200 eV": 26.4, "500 eV": 15.7, "1000 eV": 9.59}, "its_peak": {"eV": 72, "Å²": 34.2}, "BEB_rate_coefficient_for_Maxwellian_electrons_m³_per_s": {"kT = 2 eV": 8.2e-16, "kT = 3 eV": 6.8e-15, "kT = 5 eV": 4.6e-14, "kT = 10 eV": 2.4e-13}, "agreement": "Its first level, at 8.75 eV, is 4% above ωB97M-V's vertical ionisation energy. Its peak is 11% above that on Hartree–Fock's levels, and its rate at kT = 3 eV is 26% above theirs."}, "in_ωB97M-V": {"dipole_moment_D": 0.53, "mean_polarisability_Å³": 24.8}, "atoms_in_ωB97X-D3(BJ)_Å": "Zn 0.000 0.000 0.000; C -0.074 0.980 1.661; H 0.062 0.308 2.524; H -1.047 1.485 1.778; H 0.713 1.750 1.706; C 0.219 -3.904 -1.450; Si 1.138 -2.277 -1.615; C 2.141 -2.327 -3.198; C 2.315 -2.131 -0.154; N 0.074 -0.930 -1.576; Si -0.927 -0.358 -2.848; C -2.205 0.804 -2.104; C -1.816 -1.761 -3.718; C 0.046 0.604 -4.130; H 0.918 -4.757 -1.438; H -0.365 -3.931 -0.516; H -0.482 -4.053 -2.286; H 1.491 -2.442 -4.081; H 2.726 -1.403 -3.329; H 2.841 -3.178 -3.190; H 3.021 -2.976 -0.130; H 1.775 -2.138 0.810; H 2.909 -1.203 -0.206; H -2.876 1.204 -2.882; H -2.833 0.290 -1.357; H -1.733 1.673 -1.612; H -2.480 -1.373 -4.507; H -1.103 -2.453 -4.195; H -2.429 -2.343 -3.011; H -0.616 0.997 -4.920; H 0.566 1.459 -3.667; H 0.808 -0.028 -4.612", "run_times": ["ωB97X-D3(BJ) relaxations of a neutral species, with its vibrations, and its single points in four functionals and with spin–orbit coupling, and its ions at that structure, its Hartree–Fock orbitals and its dipole in small fields, in PySCF (32 atoms): 1,683 s on 16 vCPUs (AMD EPYC).", "ωB97X-D3(BJ) single points of a neutral and its cation, with the neutral's Hartree–Fock orbitals and G0W0 levels, in PySCF (32 atoms): 838 s on 16 vCPUs (AMD EPYC)."]}